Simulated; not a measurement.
{"formula": "BaTa(PO4)2", "space_group": "C2/m", "property": "band gap", "method": {"name": "HSE06, without phonons or spin–orbit coupling", "program": "dft", "known_error": "In our one test on a magnet of a 4d or 5d metal HSE06's gap was about 2 eV wider than the measured one, and in 44 magnetic insulators of 3d metals it missed by 0.7 eV on average."}, "notes": ["Whether the gap is direct is judged in the zone of the magnetic cell, which is twice as large as the crystal's primitive cell and folds its bands.", "Spin–orbit coupling, which is left out, may change this gap.", "An atomic sphere holds only a third to three quarters of a 4d or 5d ion's spin.", "The remaining notes are on the crystal's structure and ground state.", "The magnetic orders were compared without spin–orbit coupling, which is strong on Ta, and can change which is lowest.", "r²SCAN can choose the wrong magnetic order, or give one to a crystal that really has none."], "structure": {"cell": {"a": 8.424, "b": 5.249, "c": 7.971, "beta": 95.15}, "sites": [["Ba", "2a", 0, 0, 0], ["Ta", "2c", 0, 0, 0.5], ["P", "4i", 0.3655, 0, 0.7171], ["O", "4i", 0.2272, 0, 0.5753], ["O", "4i", 0.311, 0, 0.8924], ["O", "8j", 0.035, 0.2579, 0.3076]], "relaxed_in": "r²SCAN", "starting_structure": "a calculated one from the Alexandria database"}, "values": {"band_gap_eV": 2.11, "gap_type": "indirect", "least_direct_gap_eV": 2.19, "band_gap_with_spin_orbit_eV": null, "sizes_of_the_largest_moments_within_atomic_spheres_μB": {"Ta": 0.39}}, "ground_state": {"method": "r²SCAN", "program": "dft", "energy_above_hull_meV_per_atom": 72, "band_gap_eV": 0.94, "band_gap_with_spin_orbit_eV": 0.92, "magnetic_order": "antiferromagnetic"}, "notes_on_the_results": {"notes": ["HSE06 with spin–orbit coupling isn't set up here for magnets. The change that the coupling makes in r²SCAN would leave a gap of 2.09 eV, but what it does to this partly filled shell there needn't hold in HSE06."]}, "run_times": {"this_property": ["HSE06 single point with band energies (24 atoms, 32 k-points, bands at 1 k-point, spin-polarised): 57 s on 16 vCPUs (AMD EPYC)."]}}